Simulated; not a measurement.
{"material": "amorphous SiO₂/largely crystalline HfO₂ with an oxide layer of Sc", "family": "dipole layers between amorphous silica and largely crystalline hafnia", "design": {"dopant": "Sc", "codopant": null, "share": 50}, "added_cations_1e14_per_cm2": {"Sc": 7.26}, "method": "Learned potentials made this structure. NEP89 quenched the two films, and PET-MAD relaxed them, and then, with every mass set to 25 u, melted the middle of the stack at 5000 K, held it at 3200 K for 4.5 ps, cooled it to 1400 K in 9 ps and then to 100 K, and relaxed it. r²SCAN at 500 eV (PAW, Γ point, dipole correction) then relaxed it for up to 12 steps, towards 0.12 eV/Å. Atoms tagged 0 stayed where the potentials put them, and those tagged 2 moved as one body. The undoped stacks' and crystalline oxides' values were calculated beforehand in the DFT code, with the same PAW files. A threshold shift is the vacuum step of a blank, which is the same stack with a layer of HfO₂, less this stack's.", "check_against_measurements": "This method missed its check: for six elements, differences between mean shifts were 0.32 V off, where 0.25 was allowed and predicting no change gives 0.44. That supports a large change's direction, and not its size. The other quantities are unchecked. Measured with Sc alone, in other stacks: −0.05 V for a whole film of its oxide, with fixed charge taken out (Adachi et al., ECS Transactions 11(4), 157, 2007).", "limits": "There is no silicon channel, gate metal or fixed charge, and the layer was put at the interface by hand. The potentials have no explicit long-range electrostatics. PET-MAD's energies favour large dipoles more than r²SCAN's do, so it probably exaggerates differences between layers. The slab's free faces can set its gap. The melt's height is fixed by an assumed volume for each oxide, which the added thickness mostly repeats.", "note": "This is one small glass. Its step scatters from glass to glass by 0.6 to 1.2 V, depending on the layer, so only the mean of many is a prediction. A state's shares are as the DFT code divides it among the atoms, and another division would give other shares.", "zero_of_the_shifts": "The blank only adds HfO₂ to HfO₂, which should shift nothing, yet its vacuum step lies 0.26 ± 0.05 V from that of the stack with no layer, for an unknown cause. So the zero of these shifts is unsure by about that much, and those from the blank were mostly more negative than the measured ones. This layer's mean shift is negative from the blank and positive from the stack with no layer, so the calculation doesn't show which way it moves a threshold.", "threshold_shift_of_all_cells_V": {"mean": -0.062, "standard_error": 0.065, "cells": 127, "mean_from_the_stack_with_no_layer": 0.209}, "r2SCAN": {"vacuum_step_hafnia_less_silica_eV": -1.436, "slab_gap_eV": 4.336, "highest_filled_state_shares": {"O": 0.95, "Si": 0.02, "Hf": 0.01, "Sc": 0.02}, "lowest_empty_state_shares": {"O": 0.4, "Si": 0.0, "Hf": 0.6, "Sc": 0.01}, "threshold_shift_V": 0.438, "largest_force_left_eV_per_angstrom": 0.099, "dopants": {"Sc": {"effective_coordination_number": 4.72, "oxygen_bond_angstrom": 2.074, "share_of_its_oxygens_on_Si": 0.52, "share_of_its_oxygens_on_Hf": 0.45}}, "Si_O_Si_bridges": 40, "oxygens_on_one_Si": 16, "O_O_bonds": 0}, "structure_from_the_learned_potentials": {"cell_angstrom": [10.5, 10.5, 29.0], "elements": "O O Si Si Si Si O Si O O O Si O O O O O O O O Si Si Si Si O O O O O O O Si O O O O O O Si O Si O O O Si Si Si Si O O Si Si Si O O O Si O O O O O O Si Si Si O O O O O O Hf O O O Hf O Hf O O Hf Hf O Hf O O O O Hf O Hf Hf O O O O O O O O O O O O O O O O Hf O O Hf Hf O Hf O O O O Hf Hf Hf O Hf Hf Hf Hf O O O O O O Hf O O O O Hf Hf O O Hf O O O Sc O Sc O Sc O Sc Sc Sc O O O Sc O O O Sc", "tags": "01000011111001110101001001000010001001101101101111101111101100010011000011211122222122212221112211222121211111121222211212121221121122211211212111111111111111111111", "positions_angstrom": [[1.488, 1.186, 7.097], [4.056, 1.511, 10.155], [5.208, 3.607, 6.441], [2.001, 6.512, 8.662], [0.108, 1.765, 7.791], [2.524, 10.424, 6.871], [0.089, 5.596, 11.169], [9.134, 3.539, 17.194], [1.402, 2.907, 14.425], [8.219, 1.038, 13.77], [9.731, 2.94, 11.462], [10.142, 4.735, 8.091], [2.964, 9.984, 8.39], [10.33, 9.171, 9.995], [4.468, 9.328, 10.178], [9.342, 4.873, 16.32], [0.076, 7.246, 5.297], [5.07, 7.273, 15.249], [6.92, 10.474, 6.309], [1.821, 7.797, 15.688], [5.449, 0.636, 6.643], [6.545, 5.991, 6.582], [2.537, 3.708, 15.201], [3.738, 6.014, 6.306], [5.057, 3.62, 8.057], [6.173, 3.412, 10.149], [7.717, 6.801, 5.826], [5.443, 2.107, 5.964], [2.614, 6.814, 5.473], [1.752, 9.341, 5.939], [2.437, 7.258, 10.014], [5.653, 4.68, 9.12], [9.348, 0.839, 7.282], [1.266, 7.563, 7.665], [8.005, 8.646, 11.137], [9.539, 5.99, 7.27], [3.376, 6.123, 7.891], [4.235, 7.452, 11.874], [9.415, 4.509, 10.989], [9.103, 8.836, 6.412], [3.384, 8.337, 10.838], [0.253, 1.687, 9.396], [10.342, 3.314, 7.311], [8.664, 0.566, 10.564], [5.294, 3.802, 13.554], [9.23, 7.217, 6.226], [5.357, 2.204, 10.965], [8.042, 1.139, 15.366], [4.732, 5.464, 10.238], [9.14, 4.441, 9.364], [10.024, 1.483, 10.834], [4.172, 0.146, 9.268], [4.24, 5.807, 11.785], [6.708, 3.55, 14.245], [8.312, 5.069, 12.045], [0.001, 8.237, 12.456], [0.595, 9.383, 11.465], [7.96, 9.428, 8.506], [0.357, 0.477, 11.819], [6.217, 0.943, 11.448], [6.523, 4.466, 6.015], [3.907, 4.44, 5.878], [3.986, 0.092, 6.123], [8.71, 9.492, 9.958], [1.427, 7.761, 6.049], [8.323, 10.082, 7.08], [4.135, 3.478, 14.766], [2.775, 5.337, 12.236], [5.176, 6.732, 6.115], [1.083, 5.178, 8.702], [6.45, 5.825, 8.233], [5.37, 0.556, 8.262], [9.021, 9.242, 17.478], [7.707, 6.142, 14.299], [7.528, 4.273, 21.881], [0.421, 8.699, 18.081], [5.731, 9.542, 18.378], [9.267, 5.761, 20.041], [7.528, 8.054, 23.259], [0.533, 6.808, 21.678], [4.028, 4.279, 21.89], [5.779, 5.39, 22.164], [4.026, 8.057, 23.265], [6.472, 0.975, 15.818], [5.778, 0.146, 22.172], [0.528, 4.278, 21.89], [9.278, 1.508, 23.652], [5.757, 8.072, 19.704], [2.277, 1.513, 23.66], [4.028, 2.809, 23.284], [5.778, 1.51, 23.65], [0.352, 7.162, 19.505], [7.482, 1.611, 19.599], [2.303, 5.249, 15.681], [2.278, 9.205, 23.696], [2.278, 3.958, 23.703], [4.746, 2.841, 17.746], [2.325, 0.399, 19.997], [9.274, 3.954, 23.701], [0.531, 9.532, 21.88], [4.02, 1.56, 21.697], [7.458, 8.671, 13.705], [2.277, 6.763, 23.643], [2.418, 2.964, 16.689], [7.527, 1.556, 21.695], [4.175, 0.349, 17.996], [9.373, 0.935, 19.973], [5.737, 0.381, 20.054], [7.042, 5.838, 17.861], [5.906, 4.322, 18.449], [8.905, 8.199, 19.332], [4.016, 6.808, 21.679], [7.524, 6.794, 19.546], [0.53, 8.055, 23.264], [5.78, 9.201, 23.691], [2.278, 0.151, 22.177], [7.528, 9.528, 21.873], [2.305, 5.545, 19.993], [3.001, 0.568, 15.52], [4.026, 9.532, 21.88], [3.458, 6.954, 16.233], [0.528, 2.808, 23.284], [4.126, 1.766, 19.521], [9.279, 6.758, 23.632], [0.712, 1.65, 19.444], [9.278, 5.389, 22.164], [2.278, 5.395, 22.168], [3.904, 6.946, 19.579], [5.854, 2.904, 19.943], [5.781, 3.955, 23.702], [7.836, 3.238, 18.236], [2.241, 8.104, 19.76], [5.776, 6.761, 23.63], [0.53, 1.56, 21.697], [7.528, 2.806, 23.28], [2.374, 2.928, 19.465], [5.659, 5.552, 20.051], [9.277, 9.199, 23.69], [9.091, 7.77, 16.125], [7.03, 7.642, 15.322], [9.28, 0.145, 22.173], [1.034, 0.696, 17.744], [7.526, 6.802, 21.676], [2.069, 4.472, 18.163], [6.957, 8.558, 17.16], [5.267, 5.304, 12.936], [7.508, 0.128, 18.311], [8.525, 4.397, 14.248], [9.155, 0.14, 16.058], [1.306, 1.318, 15.773], [4.778, 2.861, 12.342], [0.169, 6.552, 15.875], [10.477, 3.218, 18.126], [4.56, 1.566, 16.163], [7.442, 10.346, 12.432], [2.255, 9.574, 18.295], [8.771, 2.588, 15.861], [3.913, 5.532, 17.925], [3.932, 8.225, 17.818], [1.132, 6.361, 12.562], [2.207, 9.22, 11.518], [10.279, 5.948, 13.949], [0.812, 6.013, 17.897], [8.616, 7.141, 12.685]]}, "structure_after_r2SCAN": {"cell_angstrom": [10.5, 10.5, 29.0], "elements": "O O Si Si Si Si O Si O O O Si O O O O O O O O Si Si Si Si O O O O O O O Si O O O O O O Si O Si O O O Si Si Si Si O O Si Si Si O O O Si O O O O O O Si Si Si O O O O O O Hf O O O Hf O Hf O O Hf Hf O Hf O O O O Hf O Hf Hf O O O O O O O O O O O O O O O O Hf O O Hf Hf O Hf O O O O Hf Hf Hf O Hf Hf Hf Hf O O O O O O Hf O O O O Hf Hf O O Hf O O O Sc O Sc O Sc O Sc Sc Sc O O O Sc O O O Sc", "tags": "01000011111001110101001001000010001001101101101111101111101100010011000011211122222122212221112211222121211111121222211212121221121122211211212111111111111111111111", "positions_angstrom": [[1.488, 1.186, 7.097], [4.01, 1.535, 10.115], [5.208, 3.607, 6.441], [2.001, 6.512, 8.662], [0.108, 1.765, 7.791], [2.524, 10.424, 6.871], [0.066, 5.649, 11.061], [9.101, 3.844, 16.908], [1.265, 3.196, 14.088], [8.085, 1.342, 13.505], [9.712, 3.006, 11.436], [10.142, 4.735, 8.091], [2.964, 9.984, 8.39], [10.363, 9.294, 9.916], [4.51, 9.298, 10.127], [9.334, 5.141, 16.014], [0.076, 7.246, 5.297], [5.079, 7.633, 14.965], [6.92, 10.474, 6.309], [1.801, 8.064, 15.218], [5.449, 0.636, 6.643], [6.545, 5.991, 6.582], [2.425, 3.966, 14.862], [3.738, 6.014, 6.306], [5.057, 3.62, 8.057], [6.176, 3.431, 10.14], [7.717, 6.801, 5.826], [5.443, 2.107, 5.964], [2.614, 6.814, 5.473], [1.752, 9.341, 5.939], [2.383, 7.277, 10.028], [5.653, 4.68, 9.12], [9.348, 0.839, 7.282], [1.266, 7.563, 7.665], [8.059, 8.695, 11.092], [9.539, 5.99, 7.27], [3.376, 6.123, 7.891], [4.09, 7.473, 11.879], [9.395, 4.557, 10.93], [9.103, 8.836, 6.412], [3.359, 8.392, 10.785], [0.261, 1.726, 9.395], [10.342, 3.314, 7.311], [8.655, 0.629, 10.513], [5.285, 3.888, 13.441], [9.23, 7.217, 6.226], [5.346, 2.195, 10.895], [7.953, 1.406, 15.104], [4.709, 5.503, 10.185], [9.101, 4.447, 9.323], [10.004, 1.551, 10.818], [4.172, 0.146, 9.268], [4.184, 5.834, 11.707], [6.644, 3.698, 14.24], [8.282, 5.131, 11.956], [0.093, 8.308, 12.332], [0.631, 9.493, 11.381], [7.96, 9.428, 8.506], [0.323, 0.55, 11.821], [6.16, 0.877, 11.278], [6.523, 4.466, 6.015], [3.907, 4.44, 5.878], [3.986, 0.092, 6.123], [8.74, 9.554, 9.92], [1.427, 7.761, 6.049], [8.323, 10.082, 7.08], [4.029, 3.62, 14.545], [2.755, 5.274, 12.154], [5.176, 6.732, 6.115], [1.083, 5.178, 8.702], [6.45, 5.825, 8.233], [5.37, 0.556, 8.262], [9.084, 9.587, 17.168], [7.653, 6.277, 14.135], [7.503, 4.676, 21.466], [0.47, 8.971, 17.664], [5.733, 9.938, 17.999], [9.204, 6.134, 19.603], [7.504, 8.457, 22.845], [0.508, 7.21, 21.263], [4.003, 4.682, 21.475], [5.754, 5.793, 21.749], [4.002, 8.46, 22.85], [6.401, 1.161, 15.608], [5.754, 0.548, 21.757], [0.503, 4.681, 21.475], [9.253, 1.911, 23.238], [5.713, 8.485, 19.342], [2.252, 1.916, 23.245], [4.003, 3.212, 22.869], [5.754, 1.913, 23.235], [0.358, 7.496, 19.122], [7.448, 1.989, 19.212], [2.314, 5.537, 15.276], [2.254, 9.608, 23.282], [2.253, 4.36, 23.288], [4.608, 3.237, 17.358], [2.301, 0.778, 19.594], [9.25, 4.356, 23.287], [0.506, 9.935, 21.465], [3.996, 1.963, 21.282], [7.532, 8.82, 13.651], [2.252, 7.166, 23.228], [2.212, 3.271, 16.358], [7.502, 1.958, 21.28], [4.132, 0.716, 17.626], [9.33, 1.295, 19.609], [5.712, 0.77, 19.639], [6.975, 6.208, 17.361], [5.843, 4.691, 18.027], [8.974, 8.586, 19.04], [3.991, 7.211, 21.264], [7.494, 7.233, 19.068], [0.505, 8.458, 22.85], [5.755, 9.604, 23.277], [2.253, 0.554, 21.763], [7.503, 9.931, 21.459], [2.286, 5.942, 19.606], [2.832, 0.85, 15.25], [4.002, 9.935, 21.465], [3.432, 7.289, 15.853], [0.503, 3.211, 22.87], [4.075, 2.15, 19.131], [9.254, 7.161, 23.217], [0.66, 2.017, 19.082], [9.253, 5.792, 21.749], [2.253, 5.798, 21.754], [3.886, 7.35, 19.178], [5.795, 3.289, 19.531], [5.756, 4.358, 23.288], [7.767, 3.612, 17.887], [2.239, 8.497, 19.385], [5.752, 7.164, 23.216], [0.505, 1.963, 21.282], [7.503, 3.209, 22.866], [2.335, 3.297, 19.122], [5.682, 5.95, 19.616], [9.252, 9.601, 23.275], [9.13, 8.053, 15.879], [7.055, 7.743, 15.238], [9.255, 0.548, 21.758], [0.877, 0.996, 17.4], [7.502, 7.205, 21.261], [2.095, 4.804, 17.8], [7.064, 8.766, 17.054], [5.258, 5.372, 12.816], [7.528, 0.484, 17.956], [8.501, 4.544, 14.052], [9.135, 0.408, 15.675], [1.116, 1.598, 15.422], [4.844, 2.836, 12.301], [0.172, 6.843, 15.574], [10.399, 3.552, 17.872], [4.438, 1.824, 15.828], [7.43, 10.414, 12.34], [2.235, 9.956, 17.911], [8.752, 2.822, 15.626], [3.888, 5.906, 17.54], [3.903, 8.602, 17.419], [1.159, 6.423, 12.4], [2.244, 9.41, 11.355], [10.203, 6.12, 13.715], [0.826, 6.315, 17.521], [8.652, 7.254, 12.602]]}, "run_times": ["melt and quench of 2 cells with the learned potential PET-MAD, 64 runs (164 atoms): 3,988 to 5,623 s each on 4 vCPUs (AMD EPYC).", "r²SCAN relaxation, 127 runs (164 atoms): 100 to 1,087 s each on 16 vCPUs (AMD EPYC, Intel Xeon).", "HSE06 single point, 4 runs (164 atoms): 388 to 533 s each on 16 vCPUs (AMD EPYC)."]}